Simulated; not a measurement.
{"film": "amorphous In–Zn oxide (In:Zn = 2:1)", "defect": "an oxygen vacancy", "method": "Plane-wave PAW DFT in VASP 6.6.1, with the potentials In_d, Ga_d_GW, Zn, O and H, at 450 eV, in a periodic amorphous cell of about 72 metal atoms, made self-consistent at the one k-point (¼, ¼, ¼). Each run begins with a rough one in PBEsol, which in a charged cell gives a BRMIX warning, as it starts from neutral atoms. Every run is a single point at a structure that r²SCAN relaxed in our DFT code, in a cell that a learned potential had quenched. A defect's structure is a minimum from a search about one site. It needn't be the lowest there, nor its charge the stable one. The cell has one defect for about 100 O, and a uniform background cancels any charge. Its O are matched to the perfect film's by the least movement, which also names any vacant site, and a distance from the defect is from the nearest of that site and its H. r²SCAN and LAK are meta-GGAs, and HSE06 is a screened hybrid. A shift is a core electron's binding energy, as XPS sees it, less its element's mean in the perfect cell. An initial-state shift has no hole, and is that of the depth of r²SCAN's 1s level, for the metals too. A shift with the hole comes from the cost in total energy of taking an electron from one atom's O 1s, In 3d, Ga 2p or Zn 2p shell and out of the cell, while the valence electrons relax, without spin, and the atoms and the other core electrons are held. That cost less the 1s level's depth is set against its mean over eight O, or two atoms of that metal, drawn at random from the perfect cell, and the difference is added to the initial-state shift. A defect's cell is aligned with the perfect one on the levels of the half of the atoms that lie furthest from the defect. The atoms described are any hydroxyl's O, the nearest metal to any H on metal and, where electrons are trapped, the nearby metal or pair of metals whose spheres gain most s electrons in r²SCAN. Beside an H, those must also match the metals that hold the electrons in our DFT code. If that leaves no O or no metal, the most changed one is added, which is that within 4 Å whose 1s level the defect moves most, up or down. In, Ga and Zn count as bonded to O within 2.65, 2.35 and 2.5 Å, and to H within 2.45, 2.2 and 2.25, and H to O within 1.3.", "film's_making": "The film is modelled by 8 cubic, periodic and stoichiometric cells of 168 atoms, with no surface and no hydrogen of their own. A learned potential cooled each from a melt, at 30 K/ps from 1,900 to 700 K, at no pressure. Most compositions were cooled more slowly, but those like this one then tend to crystallise. r²SCAN relaxed the cells to zero pressure, though a cube keeps a shear stress of about 1 GPa, and aged them: it put a vacancy (neutral, and +2) or a proton at each O, or a hydride beside each metal atom, relaxed, undid that and relaxed again, and kept any form that was over 0.04 eV lower with no O–O or metal–metal bond. A wider search can still find lower ones. A sputtered or ALD film isn't made so, and its structure may differ.", "known_errors": "An initial-state shift can have the wrong sign beside a defect: in our first 450 or so defects, r²SCAN's hole added 0.4 to 1.0 eV at a hydroxyl, and took 0.3 to 1.0 eV from a metal with trapped electrons, 0.2 ± 0.1 from a hydride's metal and 0.1 ± 0.2 from an O beside a vacancy. Beside a charged defect that was alone, with no free carriers, the shifts would be roughly 0.2 eV higher for each positive charge and lower for each negative one, which can be 100% of them, and that isn't added. The few drawn atoms leave the zero of the shifts with a hole unsure by about 0.04 eV, or 8% of a shift of 0.5 eV. In five defects' cells, a cutoff of 600 eV or four k-points moved r²SCAN's shifts by at most 0.01 eV, or 2% of their mean size. Between gases, such shifts were within about 5% of those of PySCF with all electrons, though each metal had only two or three gases. No larger cell was tried, and no second code has repeated a film.", "lab_check": "Against hydroxyls' measured O 1s shifts in eight crystalline hydroxides and oxyhydroxides, r²SCAN's were 14% (0.16 eV) off on average, mostly too small, which passes our bar of 25%. LAK's and HSE06's were 12% off. In amorphous InGaZnO₄, ZnGa₂O₄ and ZnAl₂O₄, seven separations of O 1s from a metal's line, less the same in that metal's own oxide, were 92% (0.23 eV) off in r²SCAN, which misses that bar, though the sources themselves scatter by 0.1 to 0.3 eV. The shifts of metal–metal bonds in GaSe and InSe had the right sign and were 33% too small, but are too few for a test. No shift at a vacancy or a hydride was checked.", "series": "XPS shifts: oxygen vacancies in amorphous In–Zn oxide (In:Zn = 2:1)", "cell": {"name": "cell 7, site 147", "atoms_with_no_defect": "In48 Zn24 O96", "side_Å": 13.01, "film's_density_g/cm³": 6.48}, "charge": "0", "metals_about_the_vacant_site_in_the_perfect_film": "In3Zn", "atoms_within_4_Å_of_the_defect_or_described_below,_by_their_numbers_in_this_cell,_xyz_in_Å": "the vacant site: 0.00 0.00 0.00; In 9: -0.97 0.68 0.32; In 11: 0.82 -1.84 0.97; In 8: 0.43 -0.58 -2.27; O 156: 1.15 -2.13 -1.02; Zn 63: 1.63 1.17 1.71; O 107: -0.34 1.27 2.31; O 89: 2.52 1.27 0.04; O 74: -1.01 -1.80 2.03; O 100: -1.43 2.51 -0.47; O 162: -1.39 0.45 -2.56; O 79: -3.00 0.02 0.11; O 126: 1.98 -0.69 2.18; O 132: 1.21 1.34 -2.54; In 12: -2.83 -2.05 0.71; Zn 67: -0.58 -0.28 3.53; In 44: -0.67 2.51 -2.50; O 108: -1.77 -3.51 -0.36", "about_this_form": ["In r²SCAN this form's highest filled level lies over the conduction edge or within 0.3 eV of it, so in a larger cell the band may take its electrons."], "atoms": [{"line": "O 1s of atom 74", "is": "the most changed O within 4 Å", "neighbours_(and_how_many_O_each_metal_has)": "In at 2.10 Å (5 O), In at 2.12 Å (4 O), Zn at 2.18 Å (4 O), In at 2.27 Å (5 O)", "from_the_defect_Å": 2.89, "in_the_perfect_film": "In at 2.07 Å (5 O), In at 2.12 Å (5 O), In at 2.16 Å (5 O)", "moved_from_there_Å": 0.33, "initial-state_shift_in_r²SCAN_eV": 0.59, "of_which_the_change_from_the_perfect_film_eV": 0.58, "shift_with_the_hole_eV": {"r²SCAN": 0.35, "LAK": 0.32, "HSE06": 0.34}}, {"line": "In 3d of atom 9", "is": "a metal with a share of the trapped electrons", "neighbours": "O at 2.06, 2.14 and 2.16 Å; nearest metal Zn at 2.99 Å", "from_the_defect_Å": 1.23, "in_the_perfect_film": "O at 2.08, 2.08, 2.09, 2.11 and 2.15 Å; nearest metal Zn at 3.16 Å", "moved_from_there_Å": 0.94, "s_electrons_gained_in_r²SCAN": 0.18, "initial-state_shift_in_r²SCAN_eV": 0.28, "of_which_the_change_from_the_perfect_film_eV": 0.84, "shift_with_the_hole_eV": {"r²SCAN": -0.53, "LAK": -0.57, "HSE06": -0.59}}], "other_atoms_within_4_Å": {"columns": "the atom (and its neighbours), its distance from the defect in Å, its initial-state shift in r²SCAN, and the change in that from the perfect film, in eV", "rows": ["In 11 (4 O, was 5 O) 2.24 0.14 0.50", "In 8 (5 O, was 6 O) 2.39 0.18 0.35", "O 156 (In4) 2.63 0.44 0.53", "Zn 63 (4 O, was 5 O) 2.64 -0.01 0.24", "O 107 (In2Zn2) 2.65 0.29 0.16", "O 89 (In2Zn) 2.83 -0.48 0.21", "O 100 (In3) 2.93 -0.05 0.05", "O 162 (In4) 2.95 0.03 0.11", "O 79 (In4) 3.00 0.47 0.20", "O 126 (In2Zn, was In2Zn2) 3.03 -0.33 -0.26", "O 132 (In4) 3.12 -0.14 0.08", "In 12 (5 O) 3.57 0.12 0.27", "Zn 67 (4 O) 3.59 0.23 0.05", "In 44 (6 O, was 5 O) 3.61 0.03 0.01", "O 108 (In2Zn2) 3.95 -0.07 0.02"]}, "initial-state_shifts_in_r²SCAN_of_the_cell's_95_O": {"mean_change_from_the_perfect_film_of_the_10_within_4_Å_eV": 0.17, "greatest_eV": {"here": 0.79, "at_the_same_sites_in_the_perfect_film": 0.89}, "number_over_+0.8_eV": {"here": 0, "at_the_same_sites_in_the_perfect_film": 1}}, "mean_seconds_for_one_hole_on_16_vCPUs,_with_the_last_two_starting_from_r²SCAN's_orbitals": {"the start in PBEsol": 248, "r²SCAN": 655, "LAK": 595, "HSE06": 2067}, "run_times": ["r²SCAN ground state, with core levels and field gradients, in VASP, 2 runs (167 to 168 atoms): 639 to 686 s each on 16 vCPUs (AMD EPYC).", "single points with a core hole in r²SCAN, then LAK, then HSE06, in VASP, 2 runs (167 atoms): 2,709 to 4,425 s each on 16 vCPUs (AMD EPYC, Intel Xeon).", "LAK ground state, with core levels and field gradients, in VASP (167 atoms): 668 s on 16 vCPUs (Intel Xeon).", "HSE06 ground state, with core levels and field gradients, in VASP (167 atoms): 2,903 s on 16 vCPUs (Intel Xeon)."]}